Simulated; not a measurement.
{"formula": "BiGa2O2(AsO4)", "space_group": "C2/c", "property": "Seebeck coefficient against doping and temperature", "of": {"carriers": "holes"}, "method": {"name": "Boltzmann equation at a constant relaxation time, on HSE06's bands with spin–orbit coupling, as our own script fitted them to its levels and r²SCAN's", "program": "The DFT code and BoltzTraP2 26.3.1", "known_error": "In our only tests with gaps over 1 eV in r²SCAN, on three oxides and TiCoSb, whose gaps reach 2.2 eV, it fell short of all 14 measured coefficients, typically by a third."}, "notes": ["BoltzTraP2 interpolated the bands from 191 k-points that symmetry leaves distinct, and misses further points near the edges by about 1 meV.", "Each mass is that of one parabolic band with as many holes and the same conductivity or Seebeck coefficient.", "The values without an axis are for grains of all orientations side by side. In so low a symmetry the axes are the conductivity's principal ones, which are found anew at each doping and temperature.", "While one sign of carrier conducts, the coefficient depends on how the relaxation time changes with energy, and not on its length. The second set of values has scattering in proportion to the density of states, which in doped crystals missed measurements by more, nearly always falling short, and sometimes had the wrong sign.", "Doping only moves the Fermi level in the static crystal's bands, which is crude at 10²¹ per cm³. Phonon drag and polarons are left out, and whether the crystal can be so doped or so heated isn't calculated.", "The remaining notes are on the crystal's structure and ground state.", "With spin–orbit coupling a gap in r²SCAN is usually too narrow, so it needn't be nearer the real one than the gap without."], "caution": "Some of these results are doubtful; see the notes after them.", "values": {"net_doping_per_cm3": [1e+18, 1e+19, 1e+20, 1e+21], "seebeck_coefficient_microvolt_per_K": {"300 K": [701, 503, 306, 122], "600 K": [775, 577, 379, 186], "900 K": [810, 612, 414, 217]}, "seebeck_coefficient_with_scattering_by_density_of_states_microvolt_per_K": {"300 K": [651, 453, 262, 113], "600 K": [758, 559, 363, 179], "900 K": [800, 602, 404, 210]}, "seebeck_coefficient_by_axis_microvolt_per_K": {"best conducting": {"300 K": [711, 513, 317, 140], "600 K": [793, 594, 396, 202], "900 K": [824, 625, 427, 228]}, "second": {"300 K": [678, 480, 282, 84], "600 K": [731, 533, 334, 136], "900 K": [769, 570, 372, 177]}, "third": {"300 K": [715, 517, 318, 114], "600 K": [766, 567, 369, 174], "900 K": [800, 601, 403, 207]}}, "conductivity_over_relaxation_time_1e18_per_ohm_m_s": {"300 K": [0.0068, 0.068, 0.67, 5.8], "600 K": [0.0056, 0.056, 0.56, 5.2], "900 K": [0.0051, 0.051, 0.51, 4.9]}, "conductivity_over_relaxation_time_by_axis_1e18_per_ohm_m_s": {"best conducting": {"300 K": [0.012, 0.12, 1.2, 11], "600 K": [0.011, 0.11, 1.1, 11], "900 K": [0.011, 0.11, 1.1, 11]}, "second": {"300 K": [0.0065, 0.065, 0.63, 4.7], "600 K": [0.004, 0.04, 0.4, 3.2], "900 K": [0.003, 0.03, 0.3, 2.6]}, "third": {"300 K": [0.0023, 0.022, 0.22, 1.9], "600 K": [0.0019, 0.019, 0.18, 1.6], "900 K": [0.0016, 0.016, 0.16, 1.5]}}, "fermi_level_below_the_valence_band_top_eV": {"300 K": [-0.15, -0.09, -0.03, 0.05], "600 K": [-0.35, -0.23, -0.11, 0.02], "900 K": [-0.57, -0.39, -0.21, -0.02]}, "conductivity_mass_in_electron_masses": {"300 K": [4.1, 4.1, 4.2, 4.9], "600 K": [5.0, 5.0, 5.1, 5.4], "900 K": [5.5, 5.5, 5.5, 5.7]}, "seebeck_mass_in_electron_masses": {"300 K": [5.0, 5.0, 5.0, 4.6], "600 K": [4.4, 4.4, 4.4, 4.2], "900 K": [3.9, 3.9, 3.9, 3.7]}, "highest_power_factor_over_relaxation_time_1e10_W_per_m_K2_s": {"300 K": 9.6, "600 K": 18, "900 K": 23}, "doping_at_that_power_factor_per_cm3": {"300 K": 5e+20, "600 K": 1e+21, "900 K": 1e+21}, "seebeck_coefficient_at_that_power_factor_microvolt_per_K": {"300 K": 172, "600 K": 186, "900 K": 217}, "gap_of_these_bands_eV": 3.21}, "structure": {"cell": {"a": 10.333, "b": 9.871, "c": 5.638, "beta": 103.35}, "sites": [["Bi", "4e", 0, 0.1662, 0.25], ["Ga", "8f", 0.2225, 0.1014, 0.7994], ["As", "4e", 0, 0.6431, 0.25], ["O", "8f", 0.1095, 0.2414, 0.6458], ["O", "8f", 0.1116, 0.3281, 0.1025], ["O", "8f", 0.1661, 0.0193, 0.0472]], "relaxed_in": "r²SCAN", "starting_structure": "a calculated one from the Alexandria database"}, "ground_state": {"method": "r²SCAN", "program": "dft", "energy_above_hull_meV_per_atom": 70, "magnetic_order": "none"}, "notes_on_the_results": {"notes": ["The bands are r²SCAN's, corrected by a fit to HSE06's own levels at 36 k-points. Near the edges the fit misses a point that is left out of it by about 1 meV, on average.", "The bands have a gap of 3.21 eV, against a gap of 2.46 eV in r²SCAN with spin–orbit coupling.", "Within 0.3 eV of their top, the valence bands have maxima at the zone-boundary point k = (1, 0, 0) (one valley) and at Γ (one valley, 0.16 eV lower). Here k is in the reciprocal axes of the conventional cell. Valleys with a barrier of under 15 meV between them count as one.", "The highest power factor is sought among the dopings of 10¹⁷ to 10²¹ per cm³ that give the coefficient the carriers' own sign, and leave the Fermi level within 0.5 eV of the gap. At 600 and 900 K it is still rising at one of those limits.", "The remaining notes are on the crystal's structure and ground state.", "Without spin–orbit coupling, a wide gap in r²SCAN of an oxide of Bi is typically within about 10% of the measured edge of absorption."]}, "run_times": {"this_property": ["r²SCAN+SOC single point with band energies, 5 runs (20 atoms, 36 k-points): from 18 s (bands at 6 k-points) to 62 s (bands at 65 k-points) on 16 vCPUs (Intel Xeon), summing to 3.1 min.", "Gaussian-process model of a hybrid's correction to the bands, 3 runs: 1 s each on 4 vCPUs (AMD EPYC), summing to 3 s.", "HSE06+SOC single point with band energies, 3 runs (20 atoms, 12 k-points, light settings): from 74 s (bands at 12 k-points) to 2.5 min (bands at 9 k-points) on 16 vCPUs, summing to 6.0 min.", "BoltzTraP2, band interpolation and Boltzmann transport (20 atoms, 6 bands, 191 irreducible k-points): 4 s on 4 vCPUs (AMD EPYC).", "BoltzTraP2, band interpolation and search for valleys (20 atoms, 6 bands, 191 irreducible k-points): 3 s on 4 vCPUs (AMD EPYC).", "Together these used 2.4 vCPU-hours."]}}